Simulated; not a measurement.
{"formula": "Au5In4", "space_group": "C2/m", "property": "relaxed structure and formation energy", "method": {"name": "r²SCAN", "program": "dft", "known_error": "On alloys and other crystals with few anions or none in our tests, it missed measured formation enthalpies by 0.05 eV per atom and volumes by 1.5% on average. Its competing phases and elements may have used any of our builds. Put on one zero, their energies agreed within 0.13 meV per atom in nine of ten, but about one magnetic run in fifty ended in another state."}, "notes": ["DFT took every step of the relaxation. No distortion of lower symmetry was looked for, except any that an order of spins or orbitals brings, so the crystal may be unstable against one.", "The values with spin–orbit coupling rest on a further run, with no atom moved. All the others leave it out.", "The hull is built from a list of measured and predicted phases of these elements, in the same method. Most of those were relaxed by a learned potential and then loosely by DFT, which in a few left the potential's cell as it was.", "In our tests the cohesive energies of 22 transition metals missed by 0.4 eV per atom on average, and a compound carries its elements' errors in proportion.", "The states at the Fermi level are averaged over about 0.1 eV.", "A label such as Au1 counts that element's sites, in the structure's order.", "The formation energy is relative to fcc Au and tetragonal In.", "Our list of phases has no other structure of this formula, so none was compared."], "caution": "Some of these results are doubtful; see the notes after them.", "values": {"formation_energy_eV_per_atom": -0.134, "energy_above_hull_meV_per_atom": 115, "cohesive_energy_eV_per_atom": 3.1, "band_gap_eV": 0.0, "states_at_fermi_level_per_eV_per_atom": 0.27, "unenhanced_sommerfeld_coefficient_mJ_per_K2_per_mol_of_atoms": 0.65, "density_g_per_cm3": 12.99, "volume_Å3_per_atom": 20.52, "magnetic_order": "none", "formation_energy_with_spin_orbit_eV_per_atom": -0.13, "band_gap_with_spin_orbit_eV": 0.0, "states_at_fermi_level_with_spin_orbit_per_eV_per_atom": 0.28, "dimensions_of_bonding": 3, "is_polar": false, "nearest_neighbours_Å": {"Au–Au": 2.71, "Au–In": 2.77}, "neighbours": {"Au1": "2 Au at 2.87 Å and 8 In (4 at 2.96 and 4 at 2.99 Å)", "Au2": "6 Au at 2.71 to 3.16 Å and 4 In (2 at 2.92 and 2 at 2.95 Å)", "Au3": "6 In (2 at 2.77, 2 at 3.05 and 2 at 3.09 Å) and 4 Au (2 at 3.12 and 2 at 3.16 Å)", "In": "7 Au at 2.77 to 3.09 Å and 3 In (1 at 2.97, 1 at 3.18 and 1 at 3.23 Å)"}, "lowest_mixture_of_other_formulas": [{"formula": "AuIn", "space_group": "Cmcm", "share_of_atoms": 0.794, "formation_energy_eV_per_atom": -0.28, "structure_is_from": "our own calculations"}, {"formula": "Au10In3", "space_group": "P6_3/m", "share_of_atoms": 0.206, "formation_energy_eV_per_atom": -0.131, "structure_is_from": "the Materials Project"}], "energy_above_that_mixture_meV_per_atom": 115, "lower_form_from_a_second_start": {"space_group": "Cmmm", "cell": {"a": 8.56, "b": 12.371, "c": 3.631}, "sites": [["Au", "2a", 0, 0, 0], ["Au", "4g", 0.3397, 0, 0], ["Au", "4j", 0, 0.3364, 0.5], ["In", "8q", 0.176, 0.1412, 0.5]]}}, "structure": {"cell": {"a": 12.14, "b": 8.463, "c": 3.761, "beta": 107.12}, "sites": [["Au", "2a", 0, 0, 0], ["Au", "4g", 0, 0.3396, 0], ["Au", "4i", 0.3174, 0, 0.3167], ["In", "8j", 0.1524, 0.1754, 0.6512]], "relaxed_in": "r²SCAN", "before_relaxation": {"source": "a calculated one from the Alexandria database", "space_group": "C2/m", "cell": {"a": 12.157, "b": 8.737, "c": 3.721, "beta": 106.8}, "sites": [["Au", "2a", 0, 0, 0], ["Au", "4g", 0, 0.3418, 0], ["Au", "4i", 0.319, 0, 0.3185], ["In", "8j", 0.1526, 0.1755, 0.6514]]}}, "notes_on_the_results": {"notes": ["Started from a learned potential's guess instead, DFT relaxes the crystal into another form, with space group Cmmm and 21.36 Å³ per atom, which is 12 meV per atom lower, and which the energy above the hull doesn't count.", "Neighbours in that form: Au1 has 2 Au at 2.91 Å and 8 In at 2.93 Å. Au2 has 6 Au (1 at 2.74, 1 at 2.91 and 4 at 3.05 Å) and 4 In at 2.88 Å. Au3 has 4 In (2 at 2.79 and 2 at 2.85 Å) and 4 Au at 3.05 Å. In has 6 Au at 2.79 to 2.93 Å and 2 In at 2.98 and 3.01 Å.", "The other values and the later notes are of the crystal, and not of that form.", "No lower state came from starting with parallel spins."]}, "run_times": {"relaxation_and_ground_state": ["The learned potential PET-MAD, first guess at the structure, which DFT may not use (9 atoms): 14 s on 4 vCPUs (Intel Xeon).", "r²SCAN single point, 4 runs (9 atoms): from 12 s to 20 s (both of those: 45 k-points, spin-polarised) on 4 vCPUs, summing to 59 s.", "r²SCAN single point, 5 runs (9 atoms): from 8 s (168 k-points, spin-polarised, light settings) to 22 s (528 k-points) on 16 vCPUs, summing to 72 s.", "r²SCAN relaxation, 5 runs (9 atoms): from 12 s (210 k-points, 6 steps) to 55 s (528 k-points, 12 steps) on 16 vCPUs (AMD EPYC), summing to 2.1 min.", "r²SCAN relaxation (9 atoms, 81 k-points, 5 steps): 31 s on 4 vCPUs (Intel Xeon).", "r²SCAN single point with band energies (9 atoms, 288 k-points, bands at 304 k-points): 9 s on 16 vCPUs (AMD EPYC).", "r²SCAN single point with density of states (9 atoms, 120 k-points, 960-point k-mesh for the density of states): 12 s on 16 vCPUs (AMD EPYC).", "r²SCAN+SOC single point with density of states (9 atoms, 120 k-points, 960-point k-mesh for the density of states): 34 s on 16 vCPUs (AMD EPYC).", "Together these used 75 vCPU-minutes."]}}